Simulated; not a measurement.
{"formula": "Fe9ZnSi2", "space_group": "I4/mmm", "property": "optical response and colour of a metal", "method": {"name": "r²SCAN", "program": "dft", "known_error": "In our tests on 21 metals, its reflectance near 633 nm missed the measured one by 4 percentage points in the median, but by 19 to 28 in copper, TiN and AuAl₂, and in an earlier test by 38 in VN."}, "notes": ["The spectrum is that of independent particles, without local fields or spin–orbit coupling. The free electrons' damping isn't calculated, but taken as 0.1 eV. The transitions between bands are smeared by 0.1 eV, and their lifetimes, which would smooth peaks and dips, are left out.", "A reflectance is a flat surface's at normal incidence, and the colour is that of its mirror reflection in daylight. They and ε are means over polarisations. The film is free-standing and has that mean ε, and the sunlight is AM1.5G. The sphere is far smaller than the wavelength, and a value for a range is a mean over photon energy. The dip is the lowest clear local minimum from 390 to 750 nm, and its place is only rough.", "These are the figures of the magnetic order that is given, and can change much with that order. The plasma energy and colour can be far off if the moments are false.", "The lowest plasmon is taken as the first energy at which ε₁ rises through zero with an ε₂ under 2, or under 5 if that zero is sharp. The strongest peak of energy loss can lie far higher. Over 8 eV ε₁ often grazes zero, so the plasmon can be many eV wide, and another zero could have counted. Its energy hasn't been tested against measurement.", "The remaining notes are on the crystal's structure and ground state.", "r²SCAN puts the magnetic metals Cr, Fe and Co too low in energy beside many of their compounds, so one that has been made can seem unstable, most of all where that element is among its competing phases.", "r²SCAN can give a metal moments that are too large, or that the real one lacks, and can choose the wrong order."], "structure": {"cell": {"a": 3.828, "c": 18.911}, "sites": [["Fe", "2a", 0, 0, 0], ["Fe", "4d", 0, 0.5, 0.25], ["Fe", "4e", 0, 0, 0.329], ["Fe", "8g", 0, 0.5, 0.0871], ["Zn", "2b", 0, 0, 0.5], ["Si", "4e", 0, 0, 0.1703]], "relaxed_in": "r²SCAN", "starting_structure": "a calculated one, made by putting other elements into a structure from the Materials Project or the Crystallography Open Database and relaxing it with the learned potential PET-OMat"}, "values": {"unscreened_plasma_energy_of_free_electrons_eV": 5.31, "polarisation_of_plasmon_and_onset": "none, as they are those of the mean ε", "lowest_plasmon_eV": 18.54, "interband_onset_eV": null, "reflectance_percent": {"450 nm": 52, "550 nm": 58, "633 nm": 56, "650 nm": 55}, "permittivity_at_633_nm": {"ε1": 1.0, "ε2": 24}, "dip_in_reflectance": {"wavelength_nm": 720, "reflectance_percent": 51}, "interband_ε2": {"0.5 eV": 59, "0.75 eV": 34, "1 eV": 22, "1.25 eV": 20, "1.5 eV": 19, "2 eV": 24, "3 eV": 14, "5 eV": 6.3}, "colour_CIELAB": {"L*": 80, "a*": -2, "b*": 4, "C*": 5}, "sunlight_absorbed_by_an_opaque_piece_percent": 39, "daylight_through_a_10_nm_film_percent": 21, "width_of_hyperbolic_range_eV": 0.0, "absorption_of_a_small_sphere_in_water_um2_per_um3": {"400 to 700 nm": 15, "700 to 1350 nm": 6.4}, "mean_interband_ε2_from_800_to_2500_nm": 28}, "ground_state": {"method": "r²SCAN", "program": "dft", "energy_above_hull_meV_per_atom": 36, "magnetic_order": "ferromagnetic"}, "notes_on_the_results": {"notes": ["The free electrons' plasma energy is 5.31 eV (5.3 across c and 5.4 along c). The mean ε₁ first rises through zero at 1.62 eV, but with an ε₂ of 18 that is too damped to count as a plasmon. The lowest zero that is sharp, or has little loss, is the plasmon at 18.54 eV.", "Up to 8 eV, the mean ε₂ of the transitions between bands has a local peak of 24 at 2.0 eV. It is already over 1 at 0.3 eV, the lowest energy that is looked at, so no onset is given. A clear window, in which it stays under 1 just above the plasmon, is looked for only where the plasmon lies under 5 eV.", "At 633 nm, by axis, ε is −0.11 + 25i across c and 3.2 + 24i along c. Depending on the polarisation, it reflects 57% across c and 54% along c, a contrast of 3 points.", "The absorption of a small sphere of it in water has no strong, clear peak between 0.5 and 5 eV, but rises to 68 μm² per μm³ by 5 eV. The sphere's plasmon needs ε₁ near −3.5 and a small ε₂.", "From 5.61 eV to 6.09 eV, ε₁ is negative for one polarisation and positive for another, and that is the widest of several such stretches. But to count as hyperbolic it has to be larger in size than ε₂ in both, and no such range is 0.05 eV wide. Within that stretch it comes nearest at 5.76 eV, where ε is 1.1 + 6.2i across c and −0.33 + 6.7i along c."]}, "run_times": {"this_property": ["r²SCAN single point with independent-particle optics (12 atoms, 675 k-points, 189 bands, k·p interpolation between the k-points, spin-polarised): 99 s on 16 vCPUs (Intel Xeon)."]}}